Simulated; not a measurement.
{"material": "amorphous SiO₂/largely crystalline HfO₂ with an oxide layer of 50% In and 50% Nb, at 10.9×10¹⁴ cations/cm²", "family": "thinner and thicker dipole layers between amorphous silica and largely crystalline hafnia", "design": {"dopant": "Nb", "codopant": "In", "share": 50, "cations": 12}, "added_cations_1e14_per_cm2": {"In": 5.44, "Nb": 5.44}, "method": "Learned potentials made this structure. NEP89 quenched the two films, and PET-MAD relaxed them, and then, with every mass set to 25 u, melted the middle of the stack at 5000 K, held it at 3200 K for 4.5 ps, cooled it to 1400 K in 9 ps and then to 100 K, and relaxed it. r²SCAN at 500 eV (PAW, Γ point, dipole correction) then relaxed it for up to 12 steps, towards 0.12 eV/Å. Atoms tagged 0 stayed where the potentials put them, and those tagged 2 moved as one body. The undoped stacks' and crystalline oxides' values were calculated beforehand in the DFT code, with the same PAW files. A threshold shift is the vacuum step of a blank, which is the same stack with a layer of HfO₂, less this stack's. The blank's layer has as many cations as this one. What HSE06 adds to the blank is taken from a blank with eight. No cell was tested for whether bonds still join the silica to the hafnia.", "check_against_measurements": "At this dose the method failed its check. With La, Al and Y, mean shifts from the blank were 0.37 V off, where predicting no shift gives 0.29, though the three came out in the measured order. From the stack with no layer, which wasn't the check's zero, they were 0.20 V off. The measured values were interpolated or scaled from other doses, and the other elements and quantities are unchecked at this one. No measured shift was compared for In. No measured shift was compared for Nb.", "limits": "There is no silicon channel, gate metal or fixed charge, and the layer was put at the interface by hand. The potentials have no explicit long-range electrostatics. PET-MAD's energies favour large dipoles more than r²SCAN's do, so it probably exaggerates differences between layers. The slab's free faces can set its gap. The melt's height is fixed by an assumed volume for each oxide, which the added thickness mostly repeats.", "note": "This is one small glass. Its step scatters from glass to glass by 0.6 to 1.2 V, depending on the layer, so only the mean of many is a prediction. A state's shares are as the DFT code divides it among the atoms, and another division would give other shares.", "zero_of_the_shifts": "The blank only adds HfO₂ to HfO₂, which should shift nothing, yet its vacuum step lies 0.41 ± 0.05 V from that of the stack with no layer, for an unknown cause. So the zero of these shifts is unsure by about that much, and those from the blank were mostly more negative than the measured ones. This layer's mean shift is negative from the blank and positive from the stack with no layer, so the calculation doesn't show which way it moves a threshold.", "threshold_shift_of_all_cells_V": {"mean": -0.185, "standard_error": 0.071, "cells": 127, "mean_from_the_stack_with_no_layer": 0.226}, "r2SCAN": {"vacuum_step_hafnia_less_silica_eV": -2.432, "slab_gap_eV": 3.178, "highest_filled_state_shares": {"O": 0.95, "Si": 0.04, "Hf": 0.0, "In": 0.01, "Nb": 0.0}, "lowest_empty_state_shares": {"O": 0.33, "Si": 0.01, "Hf": 0.01, "In": 0.02, "Nb": 0.62}, "threshold_shift_V": 0.592, "largest_force_left_eV_per_angstrom": 0.111, "dopants": {"In": {"effective_coordination_number": 5.11, "oxygen_bond_angstrom": 2.127, "share_of_its_oxygens_on_Si": 0.23, "share_of_its_oxygens_on_Hf": 0.5}, "Nb": {"effective_coordination_number": 4.52, "oxygen_bond_angstrom": 1.908, "share_of_its_oxygens_on_Si": 0.12, "share_of_its_oxygens_on_Hf": 0.38}}, "Si_O_Si_bridges": 44, "oxygens_on_one_Si": 8, "O_O_bonds": 0}, "structure_from_the_learned_potentials": {"cell_angstrom": [10.5, 10.5, 31.0], "elements": "O O O O O Si Si O O O O O O O Si O O Si O O O Si Si Si Si O O Si O O O Si O Si O O O O O O O Si O O O Si O Si O O Si Si O O Si O Si O O Si Si O O O Si O Si O O Si O Si O O O O Hf Hf O Hf Hf O O O O O O O O Hf O O Hf Hf O Hf O Hf Hf O O O Hf O Hf Hf O Hf O Hf O O O O Hf O Hf Hf O Hf O Hf O Hf O O O O O O O O O O O O O O O Hf Hf Hf O O O O O In O O In O In O Nb O O Nb O O In O Nb O O O O O O O In O In Nb O O O Nb Nb O", "tags": "000100001100000111100001011101001111100100100110101111101101001110011110211212212211111222212122211111211222112122121222111211122212112221212112111111111111111111111111111111111111", "positions_angstrom": [[8.595, 2.858, 5.297], [7.49, 2.323, 7.607], [4.572, 2.184, 7.891], [1.88, 5.433, 16.112], [8.938, 7.068, 8.548], [7.246, 3.088, 6.198], [4.482, 1.883, 6.302], [7.182, 4.684, 6.48], [6.228, 1.822, 13.383], [5.46, 10.444, 8.866], [0.291, 10.341, 7.961], [3.583, 8.041, 5.845], [9.866, 8.601, 6.255], [5.073, 6.066, 6.409], [10.054, 2.414, 5.899], [7.809, 3.889, 12.288], [2.103, 5.618, 12.055], [4.837, 1.421, 9.305], [0.13, 9.928, 12.602], [5.875, 2.416, 5.618], [7.478, 7.368, 6.447], [3.532, 6.531, 6.449], [8.811, 2.454, 8.529], [5.004, 6.428, 13.188], [6.568, 6.095, 6.984], [8.692, 3.648, 9.631], [3.407, 0.714, 9.808], [2.932, 2.01, 13.001], [2.935, 6.519, 7.97], [3.447, 4.789, 9.934], [10.207, 0.818, 5.561], [3.209, 9.513, 6.433], [1.058, 5.877, 9.667], [9.884, 8.758, 11.802], [0.038, 0.128, 15.084], [9.352, 1.718, 13.402], [9.012, 1.141, 9.441], [2.65, 5.409, 5.635], [6.499, 6.269, 8.605], [5.552, 2.003, 10.648], [4.184, 0.282, 6.057], [2.167, 3.931, 6.176], [10.185, 4.757, 11.567], [8.343, 9.506, 8.074], [10.048, 2.59, 7.509], [7.651, 6.87, 9.559], [3.996, 0.882, 12.581], [9.527, 10.202, 8.971], [8.038, 5.914, 10.756], [0.786, 3.398, 5.473], [3.306, 4.669, 11.536], [0.06, 0.736, 13.537], [9.786, 9.288, 10.268], [4.348, 8.65, 10.407], [0.721, 5.944, 11.264], [2.064, 4.099, 7.811], [4.005, 9.773, 9.292], [3.698, 6.881, 14.027], [1.741, 9.798, 5.837], [8.654, 4.436, 11.082], [8.673, 8.107, 7.279], [3.147, 9.31, 8.035], [0.274, 7.406, 11.731], [5.676, 7.714, 12.443], [5.815, 8.73, 11.149], [3.262, 2.797, 5.772], [2.335, 5.307, 8.881], [6.987, 8.202, 10.194], [6.148, 10.181, 11.742], [5.553, 1.158, 12.117], [8.504, 8.413, 12.542], [0.245, 10.005, 6.371], [4.04, 2.708, 25.636], [5.22, 2.724, 21.964], [2.721, 4.088, 19.744], [1.598, 2.708, 25.697], [9.044, 0.912, 21.54], [2.748, 4.457, 25.271], [9.248, 7.957, 23.683], [2.997, 4.727, 17.71], [0.159, 6.206, 24.173], [9.289, 9.712, 25.633], [5.226, 6.161, 21.994], [2.709, 6.177, 21.574], [2.467, 0.882, 20.307], [7.861, 9.628, 21.478], [10.386, 1.159, 20.025], [9.288, 2.711, 25.635], [6.847, 2.709, 25.69], [2.747, 0.957, 25.27], [6.528, 0.96, 23.872], [7.961, 1.04, 16.254], [7.994, 4.459, 25.264], [3.903, 4.428, 21.504], [1.598, 9.705, 25.696], [0.161, 2.709, 24.167], [9.25, 0.965, 23.679], [1.338, 2.657, 20.478], [4.028, 1.047, 21.549], [0.042, 7.898, 20.003], [2.702, 2.788, 21.929], [7.887, 0.972, 19.714], [2.747, 7.956, 25.273], [2.303, 2.83, 17.394], [1.211, 6.229, 20.243], [5.409, 6.209, 24.163], [6.524, 4.46, 23.873], [7.994, 7.958, 25.265], [2.783, 8.59, 20.198], [6.58, 2.669, 20.175], [4.0, 0.96, 23.685], [5.141, 1.21, 16.476], [6.848, 6.21, 25.688], [4.041, 9.712, 25.642], [9.116, 7.944, 21.508], [3.999, 7.963, 23.686], [4.03, 7.844, 21.599], [7.997, 0.96, 25.262], [1.276, 0.958, 23.881], [0.163, 9.707, 24.166], [10.434, 6.246, 22.039], [9.178, 4.451, 21.566], [5.441, 0.902, 20.105], [5.41, 2.709, 24.164], [7.948, 6.207, 21.685], [4.8, 9.694, 22.051], [10.464, 2.697, 22.051], [1.274, 4.46, 23.885], [1.6, 6.206, 25.703], [4.043, 6.209, 25.639], [10.421, 9.722, 21.974], [6.848, 9.71, 25.691], [5.368, 7.811, 20.016], [2.683, 8.557, 16.824], [9.245, 4.465, 23.68], [3.996, 4.463, 23.683], [9.289, 6.208, 25.644], [7.996, 4.419, 19.884], [1.276, 7.953, 23.884], [6.755, 9.68, 19.652], [5.409, 9.71, 24.167], [6.62, 6.079, 20.146], [6.346, 9.406, 15.008], [6.525, 7.96, 23.874], [6.185, 6.11, 14.257], [6.897, 2.956, 18.196], [0.622, 10.388, 17.944], [9.254, 0.93, 17.99], [0.216, 4.461, 20.201], [2.979, 3.148, 11.871], [3.945, 8.046, 18.375], [7.804, 7.28, 16.052], [5.96, 5.424, 16.231], [5.357, 4.435, 20.055], [8.713, 7.475, 17.656], [2.515, 0.494, 15.946], [7.72, 4.135, 15.838], [8.292, 4.116, 17.72], [3.37, 2.739, 14.411], [2.404, 6.446, 18.674], [7.841, 2.863, 14.038], [6.856, 5.901, 18.078], [2.591, 7.019, 15.537], [5.486, 9.462, 17.984], [7.95, 2.666, 21.701], [1.468, 1.464, 13.254], [1.24, 8.124, 14.904], [4.515, 3.901, 16.678], [7.93, 7.78, 19.635], [7.945, 9.617, 17.919], [1.077, 9.807, 20.007], [4.67, 5.198, 12.227], [7.434, 7.885, 14.096], [6.505, 10.418, 16.493], [4.214, 6.505, 16.847], [9.462, 5.783, 17.947], [9.686, 2.951, 17.796], [1.098, 9.639, 16.244], [3.498, 2.085, 16.154], [10.193, 8.282, 16.989]]}, "structure_after_r2SCAN": {"cell_angstrom": [10.5, 10.5, 31.0], "elements": "O O O O O Si Si O O O O O O O Si O O Si O O O Si Si Si Si O O Si O O O Si O Si O O O O O O O Si O O O Si O Si O O Si Si O O Si O Si O O Si Si O O O Si O Si O O Si O Si O O O O Hf Hf O Hf Hf O O O O O O O O Hf O O Hf Hf O Hf O Hf Hf O O O Hf O Hf Hf O Hf O Hf O O O O Hf O Hf Hf O Hf O Hf O Hf O O O O O O O O O O O O O O O Hf Hf Hf O O O O O In O O In O In O Nb O O Nb O O In O Nb O O O O O O O In O In Nb O O O Nb Nb O", "tags": "000100001100000111100001011101001111100100100110101111101101001110011110211212212211111222212122211111211222112122121222111211122212112221212112111111111111111111111111111111111111", "positions_angstrom": [[8.595, 2.858, 5.297], [7.49, 2.323, 7.607], [4.572, 2.184, 7.891], [2.318, 5.234, 16.137], [8.938, 7.068, 8.548], [7.246, 3.088, 6.198], [4.482, 1.883, 6.302], [7.182, 4.684, 6.48], [6.295, 1.765, 13.351], [5.47, 10.424, 8.85], [0.291, 10.341, 7.961], [3.583, 8.041, 5.845], [9.866, 8.601, 6.255], [5.073, 6.066, 6.409], [10.054, 2.414, 5.899], [7.914, 3.773, 12.228], [2.2, 5.601, 12.046], [4.84, 1.399, 9.29], [0.514, 9.861, 12.515], [5.875, 2.416, 5.618], [7.478, 7.368, 6.447], [3.532, 6.531, 6.449], [8.811, 2.454, 8.529], [5.285, 6.282, 13.074], [6.568, 6.095, 6.984], [8.751, 3.681, 9.592], [3.428, 0.681, 9.82], [3.03, 2.022, 13.037], [2.935, 6.519, 7.97], [3.465, 4.761, 9.898], [10.207, 0.818, 5.561], [3.209, 9.513, 6.433], [1.063, 5.846, 9.68], [10.076, 8.785, 11.765], [0.347, -0.069, 15.043], [9.426, 1.375, 13.346], [8.997, 1.139, 9.444], [2.65, 5.409, 5.635], [6.499, 6.269, 8.605], [5.568, 1.977, 10.631], [4.184, 0.282, 6.057], [2.167, 3.931, 6.176], [10.231, 4.754, 11.597], [8.343, 9.506, 8.074], [10.048, 2.59, 7.509], [7.669, 6.848, 9.555], [4.036, 0.856, 12.582], [9.527, 10.202, 8.971], [8.055, 5.897, 10.772], [0.786, 3.398, 5.473], [3.393, 4.649, 11.497], [0.27, 0.597, 13.518], [9.874, 9.308, 10.253], [4.391, 8.609, 10.393], [0.796, 5.912, 11.281], [2.064, 4.099, 7.811], [4.023, 9.744, 9.289], [4.024, 6.663, 14.01], [1.741, 9.798, 5.837], [8.72, 4.425, 11.05], [8.673, 8.107, 7.279], [3.147, 9.31, 8.035], [0.352, 7.374, 11.72], [5.833, 7.648, 12.39], [5.864, 8.701, 11.116], [3.262, 2.797, 5.772], [2.335, 5.307, 8.881], [7.058, 8.207, 10.177], [6.167, 10.144, 11.727], [5.585, 1.123, 12.085], [8.708, 8.594, 12.568], [0.245, 10.005, 6.371], [4.678, 2.442, 25.524], [5.835, 2.459, 21.864], [3.22, 4.016, 19.726], [2.236, 2.441, 25.585], [9.664, 0.654, 21.426], [3.386, 4.191, 25.159], [9.886, 7.69, 23.57], [3.517, 4.571, 17.654], [0.797, 5.94, 24.06], [9.926, 9.446, 25.521], [5.87, 5.908, 21.883], [3.342, 5.963, 21.531], [3.056, 0.644, 20.185], [8.498, 9.36, 21.354], [10.974, 0.941, 19.914], [9.926, 2.445, 25.523], [7.484, 2.443, 25.578], [3.385, 0.69, 25.158], [7.166, 0.693, 23.76], [8.324, 0.794, 16.166], [8.632, 4.192, 25.152], [4.508, 4.193, 21.422], [2.236, 9.439, 25.584], [0.799, 2.442, 24.055], [9.888, 0.699, 23.567], [1.931, 2.414, 20.343], [4.622, 0.784, 21.434], [0.688, 7.608, 19.941], [3.33, 2.533, 21.778], [8.468, 0.717, 19.618], [3.385, 7.689, 25.161], [2.824, 2.641, 17.495], [1.833, 5.904, 20.215], [6.047, 5.943, 24.05], [7.161, 4.193, 23.761], [8.632, 7.692, 25.153], [3.422, 8.443, 20.165], [7.167, 2.417, 20.085], [4.638, 0.693, 23.573], [5.494, 1.044, 16.419], [7.485, 5.943, 25.576], [4.678, 9.445, 25.53], [9.737, 7.673, 21.383], [4.637, 7.697, 23.574], [4.664, 7.607, 21.492], [8.635, 0.693, 25.15], [1.914, 0.692, 23.769], [0.801, 9.44, 24.054], [11.063, 5.952, 21.942], [9.756, 4.178, 21.443], [6.023, 0.661, 20.007], [6.048, 2.442, 24.052], [8.578, 5.941, 21.558], [5.485, 9.441, 21.938], [11.104, 2.443, 21.94], [1.912, 4.193, 23.773], [2.238, 5.94, 25.591], [4.681, 5.943, 25.527], [11.054, 9.475, 21.863], [7.486, 9.443, 25.578], [5.959, 7.543, 19.891], [3.13, 8.418, 16.745], [9.883, 4.198, 23.568], [4.634, 4.196, 23.571], [9.926, 5.942, 25.532], [8.544, 4.146, 19.763], [1.914, 7.687, 23.772], [7.299, 9.423, 19.578], [6.047, 9.443, 24.055], [7.202, 5.814, 20.03], [6.573, 9.181, 15.0], [7.163, 7.694, 23.762], [6.521, 5.929, 14.069], [7.379, 2.69, 18.1], [1.071, 10.105, 17.866], [9.708, 0.655, 17.824], [0.742, 4.191, 20.052], [3.055, 3.146, 11.896], [4.436, 7.877, 18.288], [8.157, 7.049, 15.911], [6.415, 5.278, 16.087], [5.911, 4.172, 19.954], [9.141, 7.208, 17.496], [2.851, 0.385, 15.827], [8.087, 3.914, 15.713], [8.752, 3.844, 17.554], [3.573, 2.716, 14.426], [2.963, 6.313, 18.621], [8.019, 2.667, 13.907], [7.321, 5.648, 17.971], [2.985, 6.835, 15.532], [5.916, 9.314, 17.979], [8.57, 2.406, 21.602], [1.549, 1.552, 13.351], [1.647, 7.937, 14.85], [4.962, 3.75, 16.561], [8.529, 7.51, 19.51], [8.35, 9.37, 17.805], [1.66, 9.557, 19.892], [4.828, 5.127, 12.081], [7.691, 7.756, 13.999], [6.848, 10.228, 16.44], [4.68, 6.349, 16.75], [9.893, 5.512, 17.734], [10.135, 2.668, 17.576], [1.524, 9.466, 16.12], [3.88, 1.941, 16.1], [10.601, 8.055, 16.881]]}, "run_times": ["melt and quench of 2 cells with the learned potential PET-MAD, 64 runs (180 atoms): 2,372 to 5,645 s each on 4 vCPUs (AMD EPYC, Intel Xeon).", "r²SCAN relaxation, 128 runs (180 atoms): 135 to 1,018 s each on 16 vCPUs (AMD EPYC, Intel Xeon).", "HSE06 single point, 4 runs (180 atoms): 771 to 895 s each on 16 vCPUs (AMD EPYC)."]}